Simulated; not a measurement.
{"formula": "Mg2SiSe4", "space_group": "I-42m", "property": "relaxed structure and formation energy", "method": {"name": "r²SCAN+rVV10", "program": "dft"}, "notes": ["A learned potential took the relaxation's first steps, and DFT finished it. No distortion of lower symmetry was looked for, except any that an order of spins or orbitals brings, so the crystal may be unstable against one.", "The hull is built from a list of measured and predicted phases of these elements, in the same method. Most of those were relaxed by a learned potential and then loosely by DFT, which in a few left the potential's cell as it was.", "The formation energy is relative to hcp Mg, diamond Si and trigonal Se.", "The gap in r²SCAN+rVV10 is typically 20 to 30% too narrow, by our tests."], "values": {"formation_energy_eV_per_atom": -1.031, "energy_above_hull_meV_per_atom": 53, "cohesive_energy_eV_per_atom": 3.78, "band_gap_eV": 3.25, "gap_is_direct": false, "least_direct_gap_eV": 3.55, "density_g_per_cm3": 3.51, "volume_Å3_per_atom": 26.55, "magnetic_order": "none", "dimensions_of_bonding": 3, "is_polar": false, "nearest_neighbours_Å": {"Si–Se": 2.28, "Mg–Se": 2.57}, "neighbours": {"Mg": "4 Se at 2.57 Å [MgSe₄ tetrahedron, angles 107 to 115°]", "Si": "4 Se at 2.28 Å [SiSe₄ tetrahedron, angles 103 to 122°]", "Se": "1 Si at 2.28 Å and 2 Mg at 2.57 Å"}, "shortest_distances_of_other_pairs_Å": {"Mg–Si": 3.94}, "lowest_mixture_of_other_formulas": [{"formula": "MgSe", "space_group": "Fm-3m", "share_of_atoms": 0.571, "formation_energy_eV_per_atom": -1.473, "structure_is_from": "the Materials Project"}, {"formula": "SiSe2", "space_group": "P2_1/c", "share_of_atoms": 0.429, "formation_energy_eV_per_atom": -0.504, "structure_is_by_analogy": true}], "energy_above_that_mixture_meV_per_atom": 27}, "structure": {"cell": {"a": 6.131, "c": 9.887}, "sites": [["Mg", "4d", 0, 0.5, 0.25], ["Si", "2a", 0, 0, 0], ["Se", "8i", 0.2298, 0.2298, 0.1111]], "relaxed_in": "r²SCAN+rVV10", "before_relaxation": {"source": "a calculated one from the Alexandria database", "space_group": "I-42m", "cell": {"a": 6.2, "c": 10.104}, "sites": [["Mg", "4d", 0, 0.5, 0.25], ["Si", "2a", 0, 0, 0], ["Se", "8i", 0.2286, 0.2286, 0.1115]]}}, "notes_on_the_results": {"notes": ["Through its 4 Se, Mg shares corners with 4 Mg (Mg–Se–Mg 115°) and 4 Si. Through its 4 Se, Si shares corners with 8 Mg.", "The crystal lies 53 meV per atom above another structure of this formula, one from the Materials Project in space group Pnma. That structure has a formation energy of −1.084 eV per atom and 23.1 Å³ per atom, and is listed with 28 atoms in its primitive cell. On its own mesh of k-points, that structure's gap is 2.6 eV in r²SCAN+rVV10. The Materials Project or the COD lists a sample in that space group.", "The SiSe₂ in the mixture lies 15 meV per atom below a measured form, which is in space group Ibam (COD 2107125).", "No moments survive from a start with parallel spins.", "The band gap is indirect, from the zone-boundary point k = (0.5, 0.5, 0) to the zone-boundary point k = (0, 0, 1). The least direct gap lies at Γ. Here k is in the reciprocal axes of the conventional cell."], "on_the_method": {"known_error": "On compounds with a large volume per atom in our tests, it missed measured formation enthalpies by 0.06 eV per atom and volumes by 1.7% on average. Its competing phases and elements may have used any of our builds. Put on one zero, their energies agreed within 0.13 meV per atom in nine of ten, but about one magnetic run in fifty ended in another state."}}, "run_times": {"relaxation_and_ground_state": ["The learned potential PET-MAD, first guess at the structure, which DFT may not use (7 atoms): 11 s on 4 vCPUs (Intel Xeon).", "r²SCAN+rVV10 single point, 2 runs (7 atoms): 10 s (75 k-points, spin-polarised) and 15 s (200 k-points) on 4 vCPUs (AMD EPYC).", "r²SCAN+rVV10 relaxation (7 atoms, 75 k-points, 5 steps): 12 s on 4 vCPUs (AMD EPYC).", "r²SCAN+rVV10 single point with band energies, 3 runs (7 atoms, 75 k-points): from 7 s (bands at 6 k-points) to 21 s (bands at 60 k-points) on 4 vCPUs (AMD EPYC), summing to 39 s.", "Together these used 5.8 vCPU-minutes."]}}